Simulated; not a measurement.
{"material": "amorphous SiO₂/largely crystalline HfO₂ with an oxide layer of 50% Nb and 50% Tl", "family": "dipole layers between amorphous silica and largely crystalline hafnia", "design": {"dopant": "Nb", "codopant": "Tl", "share": 50}, "added_cations_1e14_per_cm2": {"Nb": 3.63, "Tl": 3.63}, "method": "Learned potentials made this structure. NEP89 quenched the two films, and PET-MAD relaxed them, and then, with every mass set to 25 u, melted the middle of the stack at 5000 K, held it at 3200 K for 4.5 ps, cooled it to 1400 K in 9 ps and then to 100 K, and relaxed it. r²SCAN at 500 eV (PAW, Γ point, dipole correction) then relaxed it for up to 12 steps, towards 0.12 eV/Å. Atoms tagged 0 stayed where the potentials put them, and those tagged 2 moved as one body. The undoped stacks' and crystalline oxides' values were calculated beforehand in the DFT code, with the same PAW files. A threshold shift is the vacuum step of a blank, which is the same stack with a layer of HfO₂, less this stack's.", "check_against_measurements": "This method missed its check: for six elements, differences between mean shifts were 0.32 V off, where 0.25 was allowed and predicting no change gives 0.44. That supports a large change's direction, and not its size. The other quantities are unchecked. No measured shift was compared for Nb. No measured shift was compared for Tl.", "limits": "There is no silicon channel, gate metal or fixed charge, and the layer was put at the interface by hand. The potentials have no explicit long-range electrostatics. PET-MAD's energies favour large dipoles more than r²SCAN's do, so it probably exaggerates differences between layers. The slab's free faces can set its gap. The melt's height is fixed by an assumed volume for each oxide, which the added thickness mostly repeats.", "note": "This is one small glass. Its step scatters from glass to glass by 0.6 to 1.2 V, depending on the layer, so only the mean of many is a prediction. A state's shares are as the DFT code divides it among the atoms, and another division would give other shares.", "zero_of_the_shifts": "The blank only adds HfO₂ to HfO₂, which should shift nothing, yet its vacuum step lies 0.26 ± 0.05 V from that of the stack with no layer, for an unknown cause. So the zero of these shifts is unsure by about that much, and those from the blank were mostly more negative than the measured ones.", "threshold_shift_of_all_cells_V": {"mean": -0.577, "standard_error": 0.077, "cells": 125, "mean_from_the_stack_with_no_layer": -0.313}, "r2SCAN": {"vacuum_step_hafnia_less_silica_eV": -1.504, "slab_gap_eV": 3.746, "highest_filled_state_shares": {"O": 0.68, "Si": 0.02, "Hf": 0.0, "Nb": 0.02, "Tl": 0.28}, "lowest_empty_state_shares": {"O": 0.32, "Si": 0.01, "Hf": 0.11, "Nb": 0.39, "Tl": 0.17}, "threshold_shift_V": 0.506, "largest_force_left_eV_per_angstrom": 0.256, "dopants": {"Nb": {"effective_coordination_number": 3.99, "oxygen_bond_angstrom": 1.892, "share_of_its_oxygens_on_Si": 0.28, "share_of_its_oxygens_on_Hf": 0.44}, "Tl": {"effective_coordination_number": 3.05, "oxygen_bond_angstrom": 2.662, "share_of_its_oxygens_on_Si": 0.18, "share_of_its_oxygens_on_Hf": 0.36}}, "Si_O_Si_bridges": 44, "oxygens_on_one_Si": 8, "O_O_bonds": 0}, "structure_from_the_learned_potentials": {"cell_angstrom": [10.5, 10.5, 30.0], "elements": "O O Si Si Si Si O Si O O O Si O O O O O O O O Si Si Si Si O O O O O O O Si O O O O O O Si O Si O O O Si Si Si Si O O Si Si Si O O O Si O O O O O O Si Si Si O O O O O O Hf O O O Hf O Hf O O Hf Hf O Hf O O O O Hf O Hf Hf O O O O O O O O O O O O O O O O Hf O O Hf Hf O Hf O O O O Hf Hf Hf O Hf Hf Hf Hf O O O O O O Hf O O O O Hf Hf O O Hf Nb O O Tl Tl Nb O Nb Tl O O Tl O O O O Nb O O O", "tags": "01000011111001110101001001000010001001101101101111101111101100010011000011211122222122212221112211222121211111121222211212121221121122211211212111111111111111111111", "positions_angstrom": [[1.488, 1.186, 7.174], [3.457, 1.396, 10.105], [5.208, 3.607, 6.518], [2.001, 6.512, 8.739], [0.108, 1.765, 7.869], [2.524, 10.424, 6.948], [9.106, 2.702, 11.271], [7.03, 8.927, 12.534], [1.12, 1.463, 11.729], [3.442, 0.343, 12.47], [3.241, 3.091, 11.981], [10.142, 4.735, 8.169], [2.964, 9.984, 8.467], [9.182, 7.902, 10.372], [4.482, 9.517, 10.47], [9.226, 2.412, 17.486], [0.076, 7.246, 5.375], [8.02, 7.599, 12.676], [6.92, 10.474, 6.387], [5.396, 8.838, 12.807], [5.449, 0.636, 6.721], [6.545, 5.991, 6.66], [3.888, 4.613, 11.865], [3.738, 6.014, 6.383], [5.057, 3.62, 8.135], [6.824, 4.023, 10.249], [7.717, 6.801, 5.904], [5.443, 2.107, 6.041], [2.614, 6.814, 5.551], [1.752, 9.341, 6.016], [2.1, 7.214, 10.158], [5.653, 4.68, 9.198], [9.348, 0.839, 7.359], [1.266, 7.563, 7.743], [7.155, 9.436, 11.01], [9.539, 5.99, 7.348], [3.376, 6.123, 7.968], [2.836, 8.272, 12.342], [8.402, 4.093, 10.666], [9.103, 8.836, 6.49], [4.025, 9.358, 12.025], [0.318, 1.879, 9.427], [10.342, 3.314, 7.388], [9.478, 0.076, 10.656], [10.363, 1.253, 17.48], [9.23, 7.217, 6.304], [2.782, 1.596, 11.586], [8.309, 9.964, 14.973], [4.475, 4.957, 10.328], [9.092, 4.392, 9.278], [10.216, 1.526, 10.867], [4.172, 0.146, 9.346], [1.92, 7.032, 11.756], [3.853, 2.07, 15.725], [8.791, 5.387, 11.607], [0.318, 7.042, 12.189], [9.224, 6.97, 11.726], [7.96, 9.428, 8.584], [7.922, 0.963, 15.534], [1.155, 1.69, 16.634], [6.523, 4.466, 6.092], [3.907, 4.44, 5.955], [3.986, 0.092, 6.201], [8.492, 9.372, 10.116], [1.427, 7.761, 6.126], [8.323, 10.082, 7.157], [4.933, 4.867, 13.037], [2.58, 5.608, 12.145], [5.176, 6.732, 6.193], [1.083, 5.178, 8.779], [6.45, 5.825, 8.311], [5.37, 0.556, 8.34], [7.44, 1.914, 20.571], [7.724, 8.554, 18.894], [7.503, 4.301, 22.803], [0.394, 8.575, 18.913], [5.92, 9.594, 18.956], [7.464, 5.872, 18.747], [7.504, 8.082, 24.182], [0.509, 6.835, 22.601], [4.004, 4.307, 22.813], [5.754, 5.418, 23.086], [4.002, 8.085, 24.188], [9.201, 5.629, 20.864], [5.754, 0.174, 23.095], [0.504, 4.306, 22.812], [9.254, 1.536, 24.575], [9.255, 2.986, 20.74], [2.253, 1.541, 24.582], [4.004, 2.837, 24.206], [5.754, 1.538, 24.572], [0.496, 7.116, 20.468], [7.545, 7.085, 20.473], [5.664, 3.034, 20.727], [2.254, 9.233, 24.619], [2.254, 3.986, 24.625], [6.365, 3.174, 16.67], [7.675, 0.648, 19.021], [9.25, 3.981, 24.624], [0.507, 9.56, 22.802], [3.996, 1.588, 22.619], [5.658, 0.48, 20.725], [2.252, 6.791, 24.566], [0.432, 0.773, 19.008], [7.502, 1.583, 22.617], [2.374, 3.105, 20.74], [0.492, 5.789, 18.933], [7.44, 3.327, 19.022], [5.87, 5.667, 20.926], [5.732, 4.517, 19.282], [9.262, 8.204, 20.829], [3.992, 6.836, 22.602], [9.282, 9.745, 19.407], [0.506, 8.083, 24.187], [5.756, 9.229, 24.614], [2.254, 0.179, 23.1], [7.504, 9.556, 22.796], [3.99, 8.978, 19.163], [4.071, 3.302, 18.785], [4.002, 9.56, 22.802], [2.157, 9.748, 19.11], [0.504, 2.836, 24.207], [3.966, 1.842, 20.418], [9.255, 6.786, 24.554], [0.614, 2.012, 20.621], [9.254, 5.417, 23.086], [2.253, 5.423, 23.091], [4.004, 7.291, 20.492], [2.364, 4.234, 17.142], [5.757, 3.983, 24.625], [6.806, 6.006, 15.837], [2.227, 0.501, 20.926], [5.752, 6.789, 24.553], [0.505, 1.588, 22.62], [7.504, 2.834, 24.203], [2.218, 5.778, 20.95], [9.277, 0.474, 21.018], [9.252, 9.226, 24.612], [9.356, 7.346, 16.927], [9.306, 4.361, 19.253], [9.255, 0.173, 23.095], [5.855, 8.196, 20.624], [7.502, 6.83, 22.598], [2.272, 4.625, 19.243], [2.91, 2.405, 17.134], [2.187, 8.26, 20.629], [0.586, 3.365, 19.066], [4.132, 6.04, 15.102], [4.262, 9.78, 15.676], [7.253, 1.733, 17.148], [1.853, 9.484, 17.085], [0.291, 8.55, 16.396], [0.224, 5.104, 15.746], [7.435, 8.844, 15.741], [5.715, 8.032, 17.552], [6.928, 3.937, 14.076], [9.607, 10.312, 17.302], [5.801, 0.493, 17.443], [4.035, 5.871, 19.054], [3.207, 1.025, 18.608], [7.332, 7.307, 16.926], [1.22, 7.312, 15.508], [7.68, 10.054, 13.474], [9.871, 9.472, 14.925]]}, "structure_after_r2SCAN": {"cell_angstrom": [10.5, 10.5, 30.0], "elements": "O O Si Si Si Si O Si O O O Si O O O O O O O O Si Si Si Si O O O O O O O Si O O O O O O Si O Si O O O Si Si Si Si O O Si Si Si O O O Si O O O O O O Si Si Si O O O O O O Hf O O O Hf O Hf O O Hf Hf O Hf O O O O Hf O Hf Hf O O O O O O O O O O O O O O O O Hf O O Hf Hf O Hf O O O O Hf Hf Hf O Hf Hf Hf Hf O O O O O O Hf O O O O Hf Hf O O Hf Nb O O Tl Tl Nb O Nb Tl O O Tl O O O O Nb O O O", "tags": "01000011111001110101001001000010001001101101101111101111101100010011000011211122222122212221112211222121211111121222211212121221121122211211212111111111111111111111", "positions_angstrom": [[1.488, 1.186, 7.174], [3.461, 1.402, 10.101], [5.208, 3.607, 6.518], [2.001, 6.512, 8.739], [0.108, 1.765, 7.869], [2.524, 10.424, 6.948], [9.118, 2.748, 11.282], [6.991, 8.987, 12.552], [1.121, 1.485, 11.722], [3.436, 0.359, 12.466], [3.238, 3.107, 11.971], [10.142, 4.735, 8.169], [2.964, 9.984, 8.467], [9.173, 7.939, 10.385], [4.467, 9.518, 10.473], [8.49, 3.057, 17.64], [0.076, 7.246, 5.375], [8.05, 7.699, 12.722], [6.92, 10.474, 6.387], [5.364, 8.819, 12.795], [5.449, 0.636, 6.721], [6.545, 5.991, 6.66], [3.891, 4.623, 11.855], [3.738, 6.014, 6.383], [5.057, 3.62, 8.135], [6.826, 4.032, 10.245], [7.717, 6.801, 5.904], [5.443, 2.107, 6.041], [2.614, 6.814, 5.551], [1.752, 9.341, 6.016], [2.093, 7.222, 10.153], [5.653, 4.68, 9.198], [9.348, 0.839, 7.359], [1.266, 7.563, 7.743], [7.146, 9.468, 11.022], [9.539, 5.99, 7.348], [3.376, 6.123, 7.968], [2.8, 8.299, 12.338], [8.4, 4.129, 10.672], [9.103, 8.836, 6.49], [4.008, 9.369, 12.029], [0.301, 1.885, 9.427], [10.342, 3.314, 7.388], [9.454, 0.113, 10.666], [9.674, 1.965, 17.731], [9.23, 7.217, 6.304], [2.782, 1.61, 11.577], [7.802, 10.321, 15.08], [4.478, 4.971, 10.323], [9.097, 4.426, 9.292], [10.209, 1.555, 10.873], [4.172, 0.146, 9.346], [1.916, 7.045, 11.748], [3.193, 3.034, 16.048], [8.742, 5.449, 11.609], [0.314, 7.056, 12.192], [9.214, 7.021, 11.74], [7.96, 9.428, 8.584], [7.393, 1.362, 15.46], [0.494, 2.405, 16.93], [6.523, 4.466, 6.092], [3.907, 4.44, 5.955], [3.986, 0.092, 6.201], [8.479, 9.405, 10.123], [1.427, 7.761, 6.126], [8.323, 10.082, 7.157], [4.933, 4.865, 13.031], [2.587, 5.626, 12.133], [5.176, 6.732, 6.193], [1.083, 5.178, 8.779], [6.45, 5.825, 8.311], [5.37, 0.556, 8.34], [6.68, 2.728, 20.818], [6.975, 9.362, 19.196], [6.743, 5.156, 23.114], [-0.344, 9.368, 19.22], [5.162, 10.364, 19.172], [6.706, 6.701, 19.126], [6.744, 8.937, 24.492], [-0.252, 7.69, 22.911], [3.243, 5.162, 23.123], [4.994, 6.272, 23.397], [3.241, 8.94, 24.498], [8.456, 6.488, 21.203], [4.994, 1.028, 23.405], [-0.257, 5.161, 23.123], [8.493, 2.391, 24.885], [8.48, 3.825, 21.079], [1.492, 2.396, 24.892], [3.243, 3.692, 24.516], [4.993, 2.393, 24.883], [-0.243, 7.941, 20.798], [6.792, 7.951, 20.801], [4.922, 3.87, 21.096], [1.493, 10.088, 24.929], [1.493, 4.84, 24.936], [5.935, 3.56, 16.572], [6.9, 1.453, 19.241], [8.49, 4.836, 24.934], [-0.254, 10.415, 23.113], [3.236, 2.443, 22.93], [4.907, 1.316, 20.989], [1.492, 7.646, 24.876], [-0.299, 1.564, 19.292], [6.742, 2.438, 22.928], [1.606, 3.915, 20.994], [-0.239, 6.606, 19.279], [6.696, 4.204, 19.358], [5.094, 6.532, 21.269], [4.982, 5.332, 19.669], [8.52, 9.059, 21.14], [3.231, 7.691, 22.912], [8.517, 10.559, 19.694], [-0.255, 8.938, 24.497], [4.995, 10.084, 24.924], [1.493, 1.034, 23.41], [6.743, 10.411, 23.106], [3.249, 9.703, 19.419], [3.4, 4.072, 19.089], [3.241, 10.415, 23.113], [1.45, 10.551, 19.448], [-0.257, 3.691, 24.517], [3.238, 2.659, 20.738], [8.494, 7.641, 24.865], [-0.176, 2.828, 20.906], [8.493, 6.272, 23.397], [1.493, 6.278, 23.401], [3.262, 8.093, 20.802], [1.623, 4.956, 17.514], [4.996, 4.838, 24.935], [6.187, 6.536, 16.258], [1.471, 1.337, 21.236], [4.991, 7.644, 24.863], [-0.255, 2.443, 22.93], [6.743, 3.689, 24.513], [1.459, 6.603, 21.276], [8.512, 1.317, 21.292], [8.492, 10.081, 24.922], [8.623, 8.005, 17.366], [8.51, 5.214, 19.621], [8.495, 1.028, 23.406], [5.1, 9.037, 20.92], [6.741, 7.684, 22.909], [1.491, 5.43, 19.559], [2.228, 3.156, 17.475], [1.445, 9.088, 20.965], [-0.24, 4.175, 19.365], [3.822, 5.616, 15.177], [3.504, 9.945, 15.978], [6.716, 2.109, 17.1], [1.174, 10.245, 17.45], [-0.33, 9.138, 16.906], [-0.429, 5.706, 16.126], [6.806, 9.318, 15.858], [5.019, 8.74, 17.817], [7.002, 4.594, 14.232], [8.87, 11.035, 17.587], [5.181, 0.997, 17.474], [3.269, 6.644, 19.4], [2.591, 1.765, 18.936], [6.647, 7.943, 17.235], [0.672, 7.855, 16.212], [7.503, 10.179, 13.498], [9.359, 9.902, 15.32]]}, "run_times": ["melt and quench of 2 cells with the learned potential PET-MAD, 64 runs (164 atoms): 2,164 to 11,485 s each on 4 vCPUs (AMD EPYC, Intel Xeon).", "r²SCAN relaxation, 126 runs (164 atoms): 118 to 1,470 s each on 16 vCPUs (AMD EPYC, Intel Xeon).", "HSE06 single point, 4 runs (164 atoms): 446 to 1,003 s each on 16 vCPUs (AMD EPYC, Intel Xeon)."]}